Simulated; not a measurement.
{"formula": "Cs6Au5I", "space_group": "C2/m", "property": "Mössbauer parameters", "of": {"nucleus": "197Au"}, "method": {"name": "r²SCAN", "program": "dft", "known_error": "Those of linear gold(I) were 11 to 38% too small, and those of square-planar gold(III) up to 1.9 mm/s off, most of all where the measured one is near zero."}, "notes": ["Spin–orbit coupling is left out, which can move the gradients at and beside Au and I. In our tests it moved some heavy elements' by next to nothing, and Bi's in Bi₂Se₃ by over half.", "Where the asymmetry is near 1, the signs and Vzz's axis say little.", "The line was fitted to shifts from −1.47 to +2.45 mm/s, so one outside that range may be further off.", "The remaining notes are on the crystal's structure and ground state.", "In an intermetallic compound, boride, carbide or silicide of a transition metal, the gap in r²SCAN can be too wide as well as too narrow."], "values": {"sites": {"Au1": {"isomer_shift_mm_per_s": null, "quadrupole_splitting_mm_per_s": -0.1, "Vzz_1e21_V_per_m2": -0.93, "asymmetry": 0.39, "Vzz_axis": "at 82° to its shortest bond (to Cs)"}, "Au2": {"isomer_shift_mm_per_s": null, "quadrupole_splitting_mm_per_s": 0.06, "Vzz_1e21_V_per_m2": 0.53, "asymmetry": 0.94, "Vzz_axis": "at 55° to its shortest bond (to Cs)"}, "Au3": {"isomer_shift_mm_per_s": null, "quadrupole_splitting_mm_per_s": 0.07, "Vzz_1e21_V_per_m2": 0.68, "asymmetry": 0.02, "Vzz_axis": "at 55° to its shortest bond (to Cs)"}}}, "structure": {"cell": {"a": 9.027, "b": 15.632, "c": 9.03, "beta": 109.52}, "sites": [["Cs", "4i", 0.2402, 0, 0.7545], ["Cs", "8j", 0.2422, 0.1723, 0.2437], ["Au", "2a", 0, 0, 0], ["Au", "4g", 0, 0.3378, 0], ["Au", "4h", 0, 0.1674, 0.5], ["I", "2d", 0, 0.5, 0.5]], "relaxed_in": "r²SCAN", "starting_structure": "a calculated one from the Alexandria database"}, "ground_state": {"method": "r²SCAN", "program": "dft", "energy_above_hull_meV_per_atom": 59, "magnetic_order": "none"}, "notes_on_the_results": {"notes": ["The parameters are for atoms at rest. Velocities are for the γ ray of 77.3 keV. The splitting has the sign of eQVzz, for the ground level's tabulated quadrupole moment Q of +547 mb (Stone, IAEA, INDC(NDS)-0833, 2021). A site's number counts its element's sites in the structure's order.", "At Au1 the isomer shift comes out as +8.53 mm/s.", "At Au2 the isomer shift comes out as +8.51 mm/s.", "At Au3 the isomer shift comes out as +8.43 mm/s.", "By Löwdin's projections in the DFT code, Au1's d orbitals hold 9.85 electrons, and dxy + dx²−y² − (dxz + dyz)/2 − dz² is −0.01, with z along the axis of Vzz; Au2's d orbitals hold 9.85 electrons, and dxy + dx²−y² − (dxz + dyz)/2 − dz² is 0.00, with z along the axis of Vzz; Au3's d orbitals hold 9.85 electrons, and dxy + dx²−y² − (dxz + dyz)/2 − dz² is 0.00, with z along the axis of Vzz. These counts move charge from anions to cations, so they compare only between sites with like neighbours, and to about 0.03 electron. A positive imbalance makes Vzz more positive, but uneven p orbitals, which aren't counted, often outweigh it.", "The isomer shift is against a source in Pt, from the density at the nucleus by a straight line that is fitted to the measured shifts of 12 sites. It misses those by nearly a fifth of their range, so the shift isn't given as a value."]}, "run_times": {"this_property": ["r²SCAN single point with electric field gradients (12 atoms, 4×4×4 k-mesh): 43 s on 4 vCPUs (Intel Xeon).", "r²SCAN single point (12 atoms, 4×4×4 k-mesh): 39 s on 4 vCPUs (Intel Xeon).", "Together these used 5.5 vCPU-minutes."]}}